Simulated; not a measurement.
{"formula": "MgBr2", "space_group": "P-3m1", "property": "relaxed structure and ground state", "method": {"name": "SCAN", "program": "VASP 6.6.1", "in_general": "The crystal is relaxed with density functional theory in VASP, a plane-wave PAW code, using SCAN, a meta-GGA functional, with spin. DFT starts from a learned potential's guess (PET-MAD or PET-OMat) where that lies near the starting structure, and from the starting structure too where the guess goes far. A few collinear magnetic orders are tried wherever a moment survives, and the relaxation keeps the starting symmetry unless such an order lowers it. All this is at 0 K, for perfectly ordered crystals, without zero-point energy, spin–orbit coupling, a Hubbard U or long-range dispersion forces. VASP gives the energies, forces and stresses, and our own optimiser moves the atoms and the cell, with the stress corrected for the finite cutoff."}, "values": {"volume_Å3_per_atom": 27.37, "density_g_per_cm3": 3.72, "formation_energy_eV_per_atom": -1.695, "band_gap_eV": 5.23, "least_direct_gap_eV": 5.23, "magnetic_order": "none"}, "structure": {"cell": {"a": 3.834, "c": 6.448}, "sites": [["Mg", "1a", 0, 0, 0], ["Br", "2d", "1/3", "2/3", 0.2315]], "relaxed_in": "SCAN", "starting_structure": "a calculated one from the Materials Project", "before_relaxation": {"space_group": "P-3m1", "cell": {"a": 3.857, "c": 6.402}, "sites": [["Mg", "1a", 0, 0, 0], ["Br", "2d", "1/3", "2/3", 0.2335]]}}, "measured": ["Measured at an unlisted temperature: a = 3.810 Å and c = 6.260 Å (Wyckoff, Crystal Structures, volume 1, 1963; COD 9009107). The relaxed volume is 4.3% larger. Only the cell is compared, since that entry's coordinates are uncertain."], "notes_on_the_results": {"notes": ["Relaxed MgBr₂: space group P-3m1, 3 atoms in the primitive cell, 27.37 Å³ per atom, 3.72 g/cm³", "Neighbours: Mg has 6 Br at 2.67 Å [MgBr₆ octahedron]. Br has 3 Mg at 2.67 Å. The shortest Mg–Mg distance is 3.83 Å.", "The strongest bonds, judged by their lengths, form layers, and the shortest contact between those is Br–Br at 4.11 Å.", "Formation energy: −1.695 eV per atom, from hcp Mg (space group P6_3/mmc) and solid Br₂ (space group Cmce).", "Magnetism: no moments survive from a start with parallel spins.", "Band gap (SCAN): 5.23 eV, direct, at Γ."]}, "run_times": {"this_calculation": ["VASP, SCAN single point (3 atoms, 75 k-points, spin-polarised, light settings): 32 s on 4 vCPUs (AMD EPYC).", "The learned potential PET-OMat, finite-difference Hessian to precondition DFT's relaxation, 2 runs (3 atoms): 11 to 12 s each on 4 vCPUs (AMD EPYC).", "VASP, SCAN relaxation, 2 runs (3 atoms): 70 s (288 k-points, 3 steps) and 86 s (75 k-points, 4 steps) on 4 vCPUs (AMD EPYC).", "VASP, SCAN single point with band energies (3 atoms, 144 k-points, bands at 129 k-points): 2.1 min on 4 vCPUs (AMD EPYC).", "Together these used 23 vCPU-minutes."]}}